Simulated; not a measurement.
{"formula": "SrNbTeO6", "space_group": "P-31c", "property": "orbital make-up of the electronic states", "method": {"name": "r²SCAN, with Löwdin's projections of the states", "program": "our DFT code", "known_error": "In our tests on 61 crystals, our DFT code and VASP agreed within 0.05 eV on a centre and 1 point on a share nine times in ten, but another choice of orbitals often changes a share by 10 to 60% of itself, and typically moves a centre by 0.1 eV, or by 0.3 for an early metal's d and 0.7 for a metal's p."}, "notes": ["Our DFT code projects the states on free atoms' orbitals, made orthogonal by Löwdin's method, and our own script averages over energy, so counts and shares are approximate.", "A shell's centre is the mean energy of the middle 80% of its filled states, over all its element's atoms, and its marks are the means around their 10% and 90% points. Its count includes its share of the bonds, so a formally empty shell has one too.", "What a shell has below the lowest energy that is counted, as in the 2s bands of N, O and F, is left out, so its count can be short.", "Energies are from the Fermi level, and states are counted down to −12 eV, or −17 for Te 5s. A shell may have gaps between its marks, so its centre is a mean and needn't be a level. Weight in a distant band can pull a mark far out, and the centre too.", "Densities of states are of both spins, and are converged to about 5%, except beside narrow peaks and in dips. Those at the Fermi level are averaged over about 0.1 eV, so beside a steep edge they take in its tail.", "The rest of the states lies in shells that aren't named, such as most elements' outer s, or in no orbital, as between the atoms. Most metals' empty p shells aren't projected on, so their neighbours' counts and shares take in part of that weight.", "The empty d shell of Sr is projected on for the shares, and not for the counts.", "The d shell of Sr is wide enough to take in part of the neighbours' states, so its weight at the Fermi level can be too high.", "These states are calculated without spin–orbit coupling, which would split Te 5p."], "caution": "The crystal's structure or ground state is in some doubt; see the notes after the results.", "values": {"filled_shells": {"Nb 4d": {"electrons_per_atom": 2.6, "centre_eV": -5.86, "lower_mark_eV": -8.0, "upper_mark_eV": -2.0}, "Te 5s": {"electrons_per_atom": 1.1, "centre_eV": -9.78, "lower_mark_eV": -12.1, "upper_mark_eV": -0.2}, "Te 5p": {"electrons_per_atom": 1.4, "centre_eV": -7.73, "lower_mark_eV": -8.1, "upper_mark_eV": -5.9}, "O 2p": {"electrons_per_atom": 4.9, "centre_eV": -4.89, "lower_mark_eV": -7.5, "upper_mark_eV": -3.5}}, "states_at_the_fermi_level_per_eV_per_atom": 0.38, "mean_states_per_eV_per_atom_in_ranges_from_the_fermi_level": {"−1.5 to 0 eV": 0.075, "−0.3 to 0 eV": 0.22, "0 to 0.3 eV": 0.37, "0 to 1.5 eV": 0.078}, "shares_at_the_fermi_level_percent": {"O 2p": 43, "Te 5s": 25, "Nb 4d": 25, "Sr 4d": 2, "Te 5p": 1, "the rest": 4}, "states_at_the_fermi_level_per_eV_per_atom_of_its_element": {"Sr 4d": 0.052, "Nb 4d": 0.86, "Te 5s": 0.87, "Te 5p": 0.027, "O 2p": 0.24}}, "structure": {"cell": {"a": 5.398, "c": 10.571}, "sites": [["Sr", "2b", 0, 0, 0], ["Nb", "2c", "1/3", "2/3", 0.25], ["Te", "2d", "2/3", "1/3", 0.25], ["O", "12i", 0.001, 0.3852, 0.1448]], "relaxed_in": "r²SCAN", "starting_structure": "a calculated one from the Alexandria database"}, "ground_state": {"method": "r²SCAN", "program": "our DFT code", "energy_above_hull_meV_per_atom": 132, "magnetic_order": "none"}, "notes_on_the_results": {"notes": ["Within 1.5 eV of the Fermi level the density of states, per eV and atom and averaged over about 0.1 eV, is highest (0.58) at the upper end of that range. Unaveraged, it is under 0.002, as in a gap or a very light band, from about −3.23 to −0.83 eV.", "The remaining notes are on the crystal's structure and ground state.", "By the formula's charges, its Te has a partly filled s shell, so in the real crystal those ions may split into two valences and open a gap. In our tests BaBiO₃, SrBiO₃ and BiO₂ were metals with one Bi site, but had gaps in lower forms with two."]}, "run_times": {"this_property": ["Our DFT code, r²SCAN single point with density of states, 2 runs (18 atoms, 256 k-points, 1,372-point k-mesh for the density of states): 22 to 26 s each on 16 vCPUs (AMD EPYC).", "Of these, the runs added for the analysis of the shells (methods run: r²SCAN) used 5.9 vCPU-minutes.", "Of these, the runs added for the analysis of the Fermi level (methods run: r²SCAN) used 6.9 vCPU-minutes.", "A calculation may also rest on runs that weren't added for it."]}}